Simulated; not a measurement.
{"material": "amorphous Si₈₉Ba₁₁ oxynitride with 75% N", "family": "silicate glasses and oxynitrides", "design": {"base": "Si", "second": "Ba", "second_percent": 11, "third": null, "third_percent": 0, "fourth": null, "fourth_percent": 0, "nitrogen": 75}, "nominal_atomic_percent": {"Ba": 4.63, "N": 43.42, "O": 14.47, "Si": 37.48}, "method": "One cell of this glass, which learned potentials quenched from the melt and DFT then relaxed. One cell's values scatter about the glass's. Springs kept the hot anions from pairing. So fast a quench leaves more disorder than a real glass has, and the composition may really crystallise or unmix. VASP then calculated the cells in r²SCAN+rVV10 at one k-point, without spin. A cell counts as relaxed if no force is over 0.15 eV/Å. A learned potential proposes how the ions follow a strain or a field, and directions in which it slides are pinned. That can leave one cell's modulus a fifth too high. The moduli are Voigt's averages, an upper bound. Neighbours are counted within 1.32 times the cation's usual distance to its three nearest anions, and their means are over the cations. The mean bond length averages each kind of bond's median. The formation energy is from the elements' crystals and molecules, whose runs had their own cutoff and k-meshes, with no correction. The electrons' responses are plain r²SCAN's. The spectrum is of independent electrons on a finer mesh, with the empty bands raised by HSE06's shift. Tauc's line is fitted where α is 30,000 to 200,000 per cm, and no gap is given where it ends well below the cells' lowest transitions. The index is at 633 nm, from ε∞ in a finite field, with that spectrum's dispersion.", "check_against_measurements": {"summary": "Against measurements on dense films and bulk glasses of oxides and oxynitrides, this method's mean error, and its root-mean-square error in a change, were: density 1% low and 5% (45 cases); Young's modulus 18% low and 21% (29 cases); index 1% high and 3% (34 cases); dielectric constant κ 3% low and 37% (76 cases); Tauc gap 13% low and 23% (31 cases, and 1 with no value). Over amorphous materials of all sorts, they were 1% high and 2% for 50 bond lengths, and 1% high and 13% for 53 coordination numbers. No formation energy or thermal conductivity was compared.", "properties": {"density": {"bar": "met", "least_change_taken_as_resolved": "12%"}, "Young's modulus": {"bar": "missed, with an error in a change of 21% (23% among films), against a bar of 11% and 64% for predicting no change", "least_change_taken_as_resolved": "26%"}, "refractive index": {"bar": "missed, with an error in a change of 4.1% among films, against a bar of 3.5% and 19% for predicting no change", "least_change_taken_as_resolved": "7%"}, "dielectric constant κ": {"bar": "missed, with an error in a change of 37% (45% among films), against a bar of 15% and 90% for predicting no change", "least_change_taken_as_resolved": "57%"}, "Tauc gap": {"bar": "missed, with an error in a change of 23%, against a bar of 9% and 39% for predicting no change", "least_change_taken_as_resolved": "26%"}, "mean bond length": {"bar": "missed, with an error in a change of 2.7% among films, against a bar of 2% and 22% for predicting no change", "least_change_taken_as_resolved": "4%"}, "mean coordination number": {"bar": "missed, with an error in a change of 13% (15% among films), against a bar of 10% and 69% for predicting no change", "least_change_taken_as_resolved": "17%"}}}, "atoms_in_the_cell": {"Ba": 4, "N": 44, "O": 14, "Si": 38}, "density_g_per_cm3": 3.279, "youngs_modulus_gpa": 158.134, "mean_coordination": 4.405, "mean_bond_length_angstrom": 1.96, "formation_energy_ev_per_atom": -1.526, "static_dielectric_constant": 9.055, "refractive_index": 1.918, "tauc_gap_ev": 4.647, "bulk_modulus_gpa": 102.434, "shear_modulus_gpa": 63.625, "electronic_dielectric_constant": 3.579, "hse06_gap_between_levels_at_gamma_ev": 4.366, "failures": [], "structure_from_the_learned_potential": {"cubic_cell_side_angstrom": 10.763, "positions_angstrom": {"Ba": [[0.706, 8.158, 2.594], [6.115, 1.203, 10.329], [4.893, 8.437, 0.236], [8.2, 3.828, 8.307]], "N": [[1.266, 3.336, 0.19], [7.873, 7.49, 4.364], [7.249, 8.822, 9.671], [4.224, 4.153, 2.475], [2.739, 4.858, 9.241], [3.917, 10.394, 9.321], [10.465, 0.42, 6.899], [4.792, 5.637, 0.308], [4.936, 0.853, 6.827], [0.405, 8.438, 7.246], [2.939, 9.64, 6.611], [4.565, 7.938, 5.254], [1.931, 7.128, 5.115], [10.27, 4.973, 10.744], [2.315, 1.94, 2.556], [5.137, 1.516, 2.082], [1.296, 0.186, 8.751], [0.907, 2.951, 7.396], [5.741, 8.748, 2.851], [0.848, 4.261, 4.843], [9.321, 2.199, 0.086], [8.444, 10.317, 0.828], [8.278, 8.467, 6.94], [6.897, 6.272, 2.02], [10.491, 3.257, 2.412], [5.476, 8.949, 7.621], [10.187, 6.022, 3.382], [4.235, 5.265, 5.114], [1.706, 9.098, 0.058], [1.573, 5.519, 7.164], [6.298, 3.605, 3.688], [3.745, 3.572, 7.104], [10.008, 9.277, 9.345], [0.125, 1.628, 4.553], [9.663, 7.689, 0.349], [1.154, 9.843, 4.857], [6.493, 4.051, 6.363], [1.129, 6.736, 9.706], [2.282, 1.414, 6.091], [3.864, 10.571, 4.068], [6.58, 9.971, 5.196], [8.752, 4.327, 4.674], [9.974, 6.439, 5.995], [4.101, 2.458, 4.6]], "O": [[9.26, 9.898, 4.751], [10.655, 0.628, 2.05], [5.583, 3.906, 9.116], [7.681, 5.629, 10.349], [2.19, 5.662, 1.122], [3.262, 7.51, 7.944], [7.308, 0.092, 7.666], [3.843, 3.023, 0.076], [3.56, 6.742, 2.884], [7.462, 1.806, 5.557], [2.448, 0.869, 0.3], [5.247, 6.18, 7.404], [9.304, 6.504, 8.625], [6.581, 3.686, 0.959]], "Si": [[0.41, 8.23, 10.215], [5.187, 9.364, 4.302], [6.799, 7.505, 3.02], [3.703, 5.541, 1.727], [9.461, 0.795, 0.927], [0.053, 9.947, 8.071], [1.295, 5.114, 10.588], [0.992, 2.746, 5.576], [2.644, 10.623, 5.253], [7.299, 3.434, 5.027], [0.616, 1.859, 2.888], [2.361, 10.435, 10.009], [4.318, 4.341, 9.961], [3.901, 1.367, 3.219], [8.692, 9.098, 10.482], [2.229, 4.063, 7.723], [5.041, 4.759, 6.629], [10.369, 3.393, 0.668], [2.507, 2.367, 0.81], [4.658, 3.994, 4.101], [4.663, 7.638, 6.986], [7.132, 9.194, 8.065], [3.933, 2.117, 6.237], [3.581, 6.736, 4.541], [1.629, 8.59, 6.051], [6.59, 0.595, 6.244], [4.249, 10.183, 7.708], [7.995, 8.963, 5.295], [10.22, 4.366, 3.657], [9.653, 7.463, 7.321], [6.529, 5.345, 0.739], [9.22, 6.246, 10.301], [0.827, 5.83, 5.655], [2.19, 6.425, 8.464], [5.673, 3.103, 2.19], [10.511, 0.053, 5.224], [8.995, 6.135, 4.585], [1.108, 1.258, 7.514]]}}, "structure_relaxed_by_dft": {"cubic_cell_side_angstrom": 10.756, "positions_angstrom": {"Ba": [[0.674, 8.194, 2.609], [6.091, 1.216, 10.309], [4.911, 8.43, 0.227], [8.178, 3.844, 8.297]], "N": [[1.258, 3.319, 0.184], [7.873, 7.494, 4.344], [7.253, 8.818, 9.672], [4.236, 4.169, 2.467], [2.731, 4.848, 9.237], [3.918, 10.383, 9.326], [10.47, 0.399, 6.899], [4.777, 5.634, 0.3], [4.931, 0.85, 6.821], [0.418, 8.424, 7.271], [2.942, 9.628, 6.617], [4.572, 7.938, 5.245], [1.935, 7.122, 5.105], [10.244, 4.948, 10.717], [2.313, 1.946, 2.56], [5.133, 1.527, 2.074], [1.295, 0.2, 8.773], [0.905, 2.943, 7.384], [5.742, 8.756, 2.841], [0.851, 4.252, 4.836], [9.286, 2.174, 0.097], [8.44, 10.267, 0.883], [8.274, 8.463, 6.935], [6.908, 6.305, 1.977], [10.477, 3.245, 2.406], [5.475, 8.939, 7.627], [10.197, 6.017, 3.369], [4.23, 5.267, 5.115], [1.696, 9.088, 0.068], [1.566, 5.518, 7.156], [6.293, 3.606, 3.683], [3.73, 3.567, 7.098], [10.002, 9.274, 9.357], [0.138, 1.619, 4.553], [9.655, 7.667, 0.355], [1.156, 9.827, 4.864], [6.479, 4.053, 6.349], [1.125, 6.718, 9.706], [2.285, 1.401, 6.085], [3.867, 10.563, 4.062], [6.578, 9.972, 5.192], [8.743, 4.342, 4.656], [9.977, 6.46, 5.971], [4.086, 2.464, 4.594]], "O": [[9.261, 9.885, 4.737], [10.656, 0.617, 2.046], [5.577, 3.894, 9.106], [7.656, 5.637, 10.306], [2.168, 5.646, 1.129], [3.261, 7.497, 7.935], [7.298, 0.097, 7.674], [3.837, 3.014, 0.065], [3.556, 6.741, 2.879], [7.458, 1.814, 5.564], [2.483, 0.845, 0.339], [5.249, 6.176, 7.406], [9.303, 6.496, 8.61], [6.58, 3.702, 0.951]], "Si": [[0.407, 8.207, 10.217], [5.188, 9.361, 4.3], [6.81, 7.523, 2.994], [3.685, 5.543, 1.717], [9.439, 0.77, 0.944], [0.058, 9.938, 8.088], [1.28, 5.097, 10.577], [1.015, 2.735, 5.564], [2.65, 10.606, 5.255], [7.296, 3.442, 5.021], [0.617, 1.853, 2.888], [2.363, 10.425, 10.018], [4.306, 4.337, 9.949], [3.901, 1.372, 3.214], [8.691, 9.077, 10.495], [2.216, 4.061, 7.718], [5.029, 4.753, 6.636], [10.348, 3.374, 0.657], [2.505, 2.358, 0.814], [4.652, 4.0, 4.099], [4.665, 7.634, 6.981], [7.13, 9.188, 8.064], [3.929, 2.114, 6.228], [3.58, 6.738, 4.538], [1.633, 8.575, 6.064], [6.584, 0.598, 6.245], [4.248, 10.174, 7.712], [7.989, 8.963, 5.289], [10.222, 4.36, 3.644], [9.653, 7.463, 7.31], [6.514, 5.358, 0.716], [9.208, 6.235, 10.287], [0.83, 5.825, 5.64], [2.18, 6.421, 8.459], [5.676, 3.111, 2.184], [10.512, 0.05, 5.22], [8.996, 6.143, 4.564], [1.113, 1.253, 7.517]]}}, "run_times": ["melt and quench on the learned potential PET-MAD-S 1.6 (with VASP's single points, to correct its pressure), 6 runs (100 to 102 atoms): 3,516 to 5,171 s each on 4 vCPUs (AMD EPYC, Intel Xeon).", "r²SCAN+rVV10 relaxation in VASP, 6 runs (100 to 102 atoms): 216 to 1,214 s each on 16 vCPUs (AMD EPYC, Intel Xeon).", "r²SCAN response to a field in VASP, 4 runs (100 to 102 atoms): 518 to 719 s each on 16 vCPUs (AMD EPYC, Intel Xeon).", "r²SCAN+rVV10 force constants in VASP, 4 runs (100 to 102 atoms): 513 to 647 s each on 16 vCPUs (AMD EPYC, Intel Xeon).", "r²SCAN+rVV10 elastic constants in VASP, 6 runs (100 to 102 atoms): 502 to 911 s each on 16 vCPUs (AMD EPYC, Intel Xeon).", "HSE06 levels in VASP, 4 runs (100 to 102 atoms): 113 to 181 s each on 16 vCPUs (AMD EPYC, Intel Xeon).", "r²SCAN optical spectrum in VASP, 4 runs (100 to 102 atoms): 324 to 770 s each on 16 vCPUs (AMD EPYC, Intel Xeon)."]}